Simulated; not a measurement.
{"formula": "CrPSeS3", "space_group": "C2/m", "property": "magnetic ordering temperature, exchange couplings and magnons", "method": {"name": "r²SCAN+rVV10 fit to collinear orders' energies, with a classical Monte Carlo", "program": "The DFT code and UppASD 6.0.2", "known_error": "On insulators in our tests, it came within a quarter of the measured ordering temperature for 8 of 17, and was mostly too high."}, "notes": ["These values belong to the calculated collinear order, which may well not be the real one, and another order would have others.", "The couplings are from the energies of collinear orders, with the relaxed crystal held. 19 runs were made, in cells of up to 24 atoms. The k-meshes have 18 to 36 points.", "The Curie–Weiss temperature is much rougher than an ordering temperature, and can have the wrong sign where couplings compete.", "A coupling's neighbours are the number of such pairs that an atom of its first site has, on average.", "With the same couplings, quantum spins S would have mean-field and Curie–Weiss temperatures (S + 1)/S times as large as these classical ones.", "For Cr, Mn, Fe and Ni, r²SCAN's couplings are about 1.2 to 2.2 times too strong (judging by Alaei et al., arXiv:2504.15764). Classical spins order too low, which partly hides that in the temperature.", "The remaining notes are on the crystal's structure and ground state.", "Without a U, the gap in r²SCAN+rVV10 of a compound with moments on an open d shell can be several times too narrow.", "r²SCAN+rVV10 can choose the wrong magnetic order, or give one to a crystal that really has none."], "caution": "Some of these results are doubtful; see the notes after them.", "values": {"neel_temperature_K": 61, "mean_field_temperature_K": 143, "curie_weiss_temperature_K": 142, "model_keeps_the_order": true, "magnon_bandwidth_meV": 52, "mean_spins_with_what_they_induce_μB": {"Cr": 3.0}, "chief_couplings": [{"pair": "Cr–Cr", "distance_Å": 3.69, "neighbours": 1, "spins": "parallel", "J_meV": 20.0}, {"pair": "Cr–Cr", "distance_Å": 3.71, "neighbours": 1, "spins": "parallel", "J_meV": 8.5}, {"pair": "Cr–Cr", "distance_Å": 5.5, "neighbours": 2, "spins": "parallel", "J_meV": 0.21}, {"pair": "Cr–Cr", "distance_Å": 6.63, "neighbours": 4, "spins": "parallel", "J_meV": 2.6}, {"pair": "Cr–Cr", "distance_Å": 7.19, "neighbours": 2, "spins": "opposed", "J_meV": -0.11}, {"pair": "Cr–Cr", "distance_Å": 7.4, "neighbours": 2, "spins": "parallel", "J_meV": -1.2}]}, "structure": {"cell": {"a": 11.005, "b": 7.405, "c": 6.162, "beta": 92.78}, "sites": [["Cr", "4g", 0, 0.2493, 0], ["P", "4i", 0.2059, 0, 0.8392], ["Se", "4i", 0.1304, 0, 0.1711], ["S", "4i", 0.394, 0, 0.8056], ["S", "8j", 0.135, 0.2298, 0.7072]], "relaxed_in": "r²SCAN+rVV10", "starting_structure": "a calculated one from the Open Quantum Materials Database"}, "ground_state": {"method": "r²SCAN+rVV10", "program": "dft", "energy_above_hull_meV_per_atom": 3, "magnetic_order": "antiferromagnetic", "kind_of_order_is_decided_in_this_method": false}, "notes_on_the_results": {"notes": ["They are fitted to E = −Σ J e·e over pairs of unit vectors, so a positive J favours parallel spins. There are 8 couplings, out to 7.4 Å, which take in those of longer bonds. Of the couplings, 2 are too small to tell from none, and taken as none. The fit misses the energies by 0.17 meV per spin, where those energies span 39 meV per spin.", "All of one atom's couplings add up to: Cr +37.1 meV. In such a sum each counts as positive where it favours this order. In the model, parallel spins lie 0.22 meV per spin above this order, with the structure held.", "In the model this order is stable against every small turn, so no spiral, canting or other order lies lower.", "In one direction its order has next to no stiffness, since its layers or chains are hardly coupled or since couplings cancel, and a lone layer or chain of such spins never quite orders. So the Monte Carlo's figure is only an estimate: the temperature at which the order spreads across the finite sample that was simulated, or across one of its layers. Whether and where the real crystal orders would depend on its anisotropy and on quantum fluctuations, which are left out.", "The magnons are from linear spin-wave theory without anisotropy, and a softer mode lies below the long waves, so no speed is given for them.", "The remaining notes are on the crystal's structure and ground state.", "The magnetic order is undecided, since the lowest states are too close to rank with confidence."]}, "run_times": {"this_property": ["r²SCAN+rVV10 single point, 17 runs (24 atoms, spin-polarised): from 7 s to 16 s (both of those: 18 k-points) on 16 vCPUs (AMD EPYC), summing to 2.8 min.", "r²SCAN+rVV10 single point, 2 runs (12 atoms, 36 k-points, spin-polarised): 13 to 18 s each on 4 vCPUs (AMD EPYC).", "UppASD, classical Heisenberg Monte Carlo temperature scan with the model's ground state and spin waves (4 spins and 24 couplings per cell, supercells of some thousands of spins): 54 s on 16 vCPUs (AMD EPYC).", "Together these used 62 vCPU-minutes."]}}